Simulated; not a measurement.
{"series": "Responses to fields and strains: AlN with 6 Ca on cation sites and 6 X on cation sites, in a cell of 48 formula units, stress-free", "what_changes": "the element X", "about": "These values are gathered from the members' own records, and the series may have further members that aren't given here. A pair of members is compared in the methods that have both. The methods disagree on it if two put it in opposite orders, each by more than any stated margin, and it's otherwise too close to tell if one is within that margin. Signs are counted likewise. A percentage is null where the mean size is within the margin. Agreement between methods doesn't show that they're right.", "quantities": [{"quantity": "the wurtzite phase's static permittivity along c", "methods_and_checks": ["DFT, for one domain at 0 K, from structures that the learned potential PET-MAD proposed. Each functional has its own relaxations. Against measurements, the static permittivity of stress-free cells in r²SCAN+rVV10 had errors of −35 to +15% (9 values) in AlN and its alloys."], "members": [{"member": "Ti", "r²SCAN+rVV10": 11.61, "r²SCAN": 11.64, "PBEsol": 12.51, "LDA": 12.27, "HSE06": 11.49}, {"member": "Zr", "r²SCAN+rVV10": 12.29, "r²SCAN": 12.31, "PBEsol": 13.19, "LDA": 13.0, "HSE06": 12.22}, {"member": "Hf", "r²SCAN+rVV10": 11.6, "r²SCAN": 11.62, "PBEsol": 12.44, "LDA": 12.23, "HSE06": 11.6}, {"member": "Si", "r²SCAN+rVV10": 9.89, "r²SCAN": 9.92, "PBEsol": 10.6, "LDA": 10.34, "HSE06": 9.82}, {"member": "Ge", "r²SCAN+rVV10": 9.88, "r²SCAN": 9.91, "PBEsol": 10.62, "LDA": 10.35, "HSE06": 9.78}, {"member": "Sn", "r²SCAN+rVV10": 10.55, "r²SCAN": 10.59, "PBEsol": 11.35, "LDA": 11.04, "HSE06": 10.36}], "agreement": {"margin": 0.05, "all methods": {"on_each_member's_sign": {"agree": 6, "disagree": 0}, "on_each_pair's_order": {"agree": 13, "disagree": 1, "too_close_to_tell": 1}}, "r²SCAN against r²SCAN+rVV10": {"on_each_member's_sign": {"agree": 6, "disagree": 0}, "on_each_pair's_order": {"agree": 13, "disagree": 0, "too_close_to_tell": 2}, "mean_difference": 0.0283, "mean_absolute_difference_as_percent_of_the_mean_size": 0.3, "mean_absolute_difference_in_changes_between_members_as_percent_of_their_mean_size": 0.7}, "PBEsol against r²SCAN+rVV10": {"on_each_member's_sign": {"agree": 6, "disagree": 0}, "on_each_pair's_order": {"agree": 13, "disagree": 0, "too_close_to_tell": 2}, "mean_difference": 0.815, "mean_absolute_difference_as_percent_of_the_mean_size": 7.4, "mean_absolute_difference_in_changes_between_members_as_percent_of_their_mean_size": 8.1}, "LDA against r²SCAN+rVV10": {"on_each_member's_sign": {"agree": 6, "disagree": 0}, "on_each_pair's_order": {"agree": 13, "disagree": 0, "too_close_to_tell": 2}, "mean_difference": 0.568, "mean_absolute_difference_as_percent_of_the_mean_size": 5.2, "mean_absolute_difference_in_changes_between_members_as_percent_of_their_mean_size": 11.0}, "HSE06 against r²SCAN+rVV10": {"on_each_member's_sign": {"agree": 6, "disagree": 0}, "on_each_pair's_order": {"agree": 13, "disagree": 0, "too_close_to_tell": 2}, "mean_difference": -0.0917, "mean_absolute_difference_as_percent_of_the_mean_size": 0.8, "mean_absolute_difference_in_changes_between_members_as_percent_of_their_mean_size": 6.2}}}, {"quantity": "the wurtzite phase's e33, in C/m²", "methods_and_checks": ["DFT, for one domain at 0 K, from structures that the learned potential PET-MAD proposed. Each functional has its own relaxations. Against measurements, the constants e of stress-free cells in r²SCAN+rVV10 had errors of −13 to +24% (14 values) in AlN and its alloys."], "members": [{"member": "Ti", "r²SCAN+rVV10": 1.68, "r²SCAN": 1.62, "PBEsol": 1.79, "LDA": 1.88, "HSE06": 1.66}, {"member": "Zr", "r²SCAN+rVV10": 2.0, "r²SCAN": 1.92, "PBEsol": 2.12, "LDA": 2.26, "HSE06": 1.99}, {"member": "Hf", "r²SCAN+rVV10": 1.94, "r²SCAN": 1.86, "PBEsol": 2.04, "LDA": 2.17, "HSE06": 1.94}, {"member": "Si", "r²SCAN+rVV10": 1.42, "r²SCAN": 1.36, "PBEsol": 1.49, "LDA": 1.57, "HSE06": 1.41}, {"member": "Ge", "r²SCAN+rVV10": 1.34, "r²SCAN": 1.29, "PBEsol": 1.41, "LDA": 1.49, "HSE06": 1.33}, {"member": "Sn", "r²SCAN+rVV10": 1.52, "r²SCAN": 1.46, "PBEsol": 1.57, "LDA": 1.64, "HSE06": 1.49}], "agreement": {"margin": 0.015, "all methods": {"on_each_member's_sign": {"agree": 6, "disagree": 0}, "on_each_pair's_order": {"agree": 15, "disagree": 0}}, "r²SCAN against r²SCAN+rVV10": {"on_each_member's_sign": {"agree": 6, "disagree": 0}, "on_each_pair's_order": {"agree": 15, "disagree": 0}, "mean_difference": -0.065, "mean_absolute_difference_as_percent_of_the_mean_size": 3.9, "mean_absolute_difference_in_changes_between_members_as_percent_of_their_mean_size": 4.2}, "PBEsol against r²SCAN+rVV10": {"on_each_member's_sign": {"agree": 6, "disagree": 0}, "on_each_pair's_order": {"agree": 15, "disagree": 0}, "mean_difference": 0.0867, "mean_absolute_difference_as_percent_of_the_mean_size": 5.3, "mean_absolute_difference_in_changes_between_members_as_percent_of_their_mean_size": 10.0}, "LDA against r²SCAN+rVV10": {"on_each_member's_sign": {"agree": 6, "disagree": 0}, "on_each_pair's_order": {"agree": 15, "disagree": 0}, "mean_difference": 0.185, "mean_absolute_difference_as_percent_of_the_mean_size": 11.2, "mean_absolute_difference_in_changes_between_members_as_percent_of_their_mean_size": 19.7}, "HSE06 against r²SCAN+rVV10": {"on_each_member's_sign": {"agree": 6, "disagree": 0}, "on_each_pair's_order": {"agree": 15, "disagree": 0}, "mean_difference": -0.0133, "mean_absolute_difference_as_percent_of_the_mean_size": 0.8, "mean_absolute_difference_in_changes_between_members_as_percent_of_their_mean_size": 3.6}}}, {"quantity": "the wurtzite phase's d33 with its plane clamped, in pm/V", "methods_and_checks": ["DFT, for one domain at 0 K, from structures that the learned potential PET-MAD proposed. Each functional has its own relaxations. Against measurements, the constants d of stress-free cells in r²SCAN+rVV10 had errors of −22 to +28% (9 values) in AlN and its alloys."], "members": [{"member": "Ti", "r²SCAN+rVV10": 6.31, "r²SCAN": 6.07, "PBEsol": 7.35, "LDA": 7.48, "HSE06": 6.24}, {"member": "Zr", "r²SCAN+rVV10": 8.35, "r²SCAN": 7.97, "PBEsol": 9.76, "LDA": 10.08, "HSE06": 8.41}, {"member": "Hf", "r²SCAN+rVV10": 7.99, "r²SCAN": 7.6, "PBEsol": 9.2, "LDA": 9.48, "HSE06": 8.1}, {"member": "Si", "r²SCAN+rVV10": 4.45, "r²SCAN": 4.3, "PBEsol": 5.08, "LDA": 5.12, "HSE06": 4.45}, {"member": "Ge", "r²SCAN+rVV10": 4.3, "r²SCAN": 4.13, "PBEsol": 4.89, "LDA": 4.92, "HSE06": 4.28}, {"member": "Sn", "r²SCAN+rVV10": 5.3, "r²SCAN": 5.11, "PBEsol": 5.9, "LDA": 5.91, "HSE06": 5.2}], "agreement": {"margin": 0.05, "all methods": {"on_each_member's_sign": {"agree": 6, "disagree": 0}, "on_each_pair's_order": {"agree": 15, "disagree": 0}}, "r²SCAN against r²SCAN+rVV10": {"on_each_member's_sign": {"agree": 6, "disagree": 0}, "on_each_pair's_order": {"agree": 15, "disagree": 0}, "mean_difference": -0.253, "mean_absolute_difference_as_percent_of_the_mean_size": 4.1, "mean_absolute_difference_in_changes_between_members_as_percent_of_their_mean_size": 5.9}, "PBEsol against r²SCAN+rVV10": {"on_each_member's_sign": {"agree": 6, "disagree": 0}, "on_each_pair's_order": {"agree": 15, "disagree": 0}, "mean_difference": 0.913, "mean_absolute_difference_as_percent_of_the_mean_size": 14.9, "mean_absolute_difference_in_changes_between_members_as_percent_of_their_mean_size": 19.9}, "LDA against r²SCAN+rVV10": {"on_each_member's_sign": {"agree": 6, "disagree": 0}, "on_each_pair's_order": {"agree": 15, "disagree": 0}, "mean_difference": 1.05, "mean_absolute_difference_as_percent_of_the_mean_size": 17.1, "mean_absolute_difference_in_changes_between_members_as_percent_of_their_mean_size": 27.3}, "HSE06 against r²SCAN+rVV10": {"on_each_member's_sign": {"agree": 6, "disagree": 0}, "on_each_pair's_order": {"agree": 15, "disagree": 0}, "mean_difference": -0.00333, "mean_absolute_difference_as_percent_of_the_mean_size": 1.0, "mean_absolute_difference_in_changes_between_members_as_percent_of_their_mean_size": 4.6}}}, {"quantity": "the wurtzite phase's thickness coupling kt², in %", "methods_and_checks": ["DFT, for one domain at 0 K, from structures that the learned potential PET-MAD proposed. Each functional has its own relaxations. Against measurements, the coupling of stress-free cells in r²SCAN+rVV10 had errors of −4 to +94% (7 values) in AlN and its alloys."], "members": [{"member": "Ti", "r²SCAN+rVV10": 9.4, "r²SCAN": 8.7, "PBEsol": 10.6, "LDA": 11.5, "HSE06": 9.2}, {"member": "Zr", "r²SCAN+rVV10": 13.3, "r²SCAN": 12.3, "PBEsol": 15.1, "LDA": 16.5, "HSE06": 13.4}, {"member": "Hf", "r²SCAN+rVV10": 13.1, "r²SCAN": 12.1, "PBEsol": 14.5, "LDA": 15.9, "HSE06": 13.3}, {"member": "Si", "r²SCAN+rVV10": 6.7, "r²SCAN": 6.2, "PBEsol": 7.5, "LDA": 8.1, "HSE06": 6.7}, {"member": "Ge", "r²SCAN+rVV10": 6.2, "r²SCAN": 5.7, "PBEsol": 6.8, "LDA": 7.4, "HSE06": 6.2}, {"member": "Sn", "r²SCAN+rVV10": 7.9, "r²SCAN": 7.4, "PBEsol": 8.4, "LDA": 9.0, "HSE06": 7.8}], "agreement": {"margin": 0.15, "all methods": {"on_each_member's_sign": {"agree": 6, "disagree": 0}, "on_each_pair's_order": {"agree": 14, "disagree": 0, "too_close_to_tell": 1}}, "r²SCAN against r²SCAN+rVV10": {"on_each_member's_sign": {"agree": 6, "disagree": 0}, "on_each_pair's_order": {"agree": 15, "disagree": 0}, "mean_difference": -0.7, "mean_absolute_difference_as_percent_of_the_mean_size": 7.4, "mean_absolute_difference_in_changes_between_members_as_percent_of_their_mean_size": 7.5}, "PBEsol against r²SCAN+rVV10": {"on_each_member's_sign": {"agree": 6, "disagree": 0}, "on_each_pair's_order": {"agree": 15, "disagree": 0}, "mean_difference": 1.05, "mean_absolute_difference_as_percent_of_the_mean_size": 11.1, "mean_absolute_difference_in_changes_between_members_as_percent_of_their_mean_size": 16.5}, "LDA against r²SCAN+rVV10": {"on_each_member's_sign": {"agree": 6, "disagree": 0}, "on_each_pair's_order": {"agree": 15, "disagree": 0}, "mean_difference": 1.97, "mean_absolute_difference_as_percent_of_the_mean_size": 20.8, "mean_absolute_difference_in_changes_between_members_as_percent_of_their_mean_size": 28.5}, "HSE06 against r²SCAN+rVV10": {"on_each_member's_sign": {"agree": 6, "disagree": 0}, "on_each_pair's_order": {"agree": 14, "disagree": 0, "too_close_to_tell": 1}, "mean_difference": 0.0, "mean_absolute_difference_as_percent_of_the_mean_size": 1.1, "mean_absolute_difference_in_changes_between_members_as_percent_of_their_mean_size": 4.6}}}, {"quantity": "the wurtzite phase's C33, in GPa", "methods_and_checks": ["DFT, for one domain at 0 K, from structures that the learned potential PET-MAD proposed. Each functional has its own relaxations. Against measurements, the stiffness of stress-free cells in r²SCAN+rVV10 had errors of −16 to +14% (19 values) in AlN and its alloys."], "members": [{"member": "Ti", "r²SCAN+rVV10": 266.0, "r²SCAN": 267.0, "PBEsol": 243.0, "LDA": 252.0, "HSE06": 266.0}, {"member": "Zr", "r²SCAN+rVV10": 240.0, "r²SCAN": 241.0, "PBEsol": 218.0, "LDA": 224.0, "HSE06": 237.0}, {"member": "Hf", "r²SCAN+rVV10": 243.0, "r²SCAN": 244.0, "PBEsol": 222.0, "LDA": 229.0, "HSE06": 239.0}, {"member": "Si", "r²SCAN+rVV10": 318.0, "r²SCAN": 317.0, "PBEsol": 294.0, "LDA": 307.0, "HSE06": 316.0}, {"member": "Ge", "r²SCAN+rVV10": 313.0, "r²SCAN": 312.0, "PBEsol": 289.0, "LDA": 303.0, "HSE06": 312.0}, {"member": "Sn", "r²SCAN+rVV10": 286.0, "r²SCAN": 285.0, "PBEsol": 266.0, "LDA": 278.0, "HSE06": 286.0}], "agreement": {"margin": 1.5, "all methods": {"on_each_member's_sign": {"agree": 6, "disagree": 0}, "on_each_pair's_order": {"agree": 15, "disagree": 0}}, "r²SCAN against r²SCAN+rVV10": {"on_each_member's_sign": {"agree": 6, "disagree": 0}, "on_each_pair's_order": {"agree": 15, "disagree": 0}, "mean_difference": 0.0, "mean_absolute_difference_as_percent_of_the_mean_size": 0.4, "mean_absolute_difference_in_changes_between_members_as_percent_of_their_mean_size": 2.9}, "PBEsol against r²SCAN+rVV10": {"on_each_member's_sign": {"agree": 6, "disagree": 0}, "on_each_pair's_order": {"agree": 15, "disagree": 0}, "mean_difference": -22.3, "mean_absolute_difference_as_percent_of_the_mean_size": 8.0, "mean_absolute_difference_in_changes_between_members_as_percent_of_their_mean_size": 4.8}, "LDA against r²SCAN+rVV10": {"on_each_member's_sign": {"agree": 6, "disagree": 0}, "on_each_pair's_order": {"agree": 15, "disagree": 0}, "mean_difference": -12.2, "mean_absolute_difference_as_percent_of_the_mean_size": 4.4, "mean_absolute_difference_in_changes_between_members_as_percent_of_their_mean_size": 8.9}, "HSE06 against r²SCAN+rVV10": {"on_each_member's_sign": {"agree": 6, "disagree": 0}, "on_each_pair's_order": {"agree": 15, "disagree": 0}, "mean_difference": -1.67, "mean_absolute_difference_as_percent_of_the_mean_size": 0.6, "mean_absolute_difference_in_changes_between_members_as_percent_of_their_mean_size": 4.8}}}]}